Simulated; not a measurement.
{"formula": "Ba2V3F12", "space_group": "P-1", "property": "magnetic ordering temperature, exchange couplings and magnons", "method": {"name": "r²SCAN+U (U = 1 eV on V) fit to collinear orders' energies, with a classical Monte Carlo", "program": "The DFT code and UppASD 6.0.2", "known_error": "On oxides and fluorides with a U it was mostly too low, and came within a quarter of the measured ordering temperature for 7 of 9 in our first test but only 1 of 11 in a second, where it gave 0.1 to 2 times the measured one, and it was far too high for a ferromagnetic iodide."}, "notes": ["These values belong to the calculated collinear order, which may well not be the real one, and another order would have others.", "The couplings are from the energies of collinear orders, with the relaxed crystal held. 27 runs were made, in cells of up to 34 atoms. The k-meshes have 48 to 96 points.", "The Curie–Weiss temperature is much rougher than an ordering temperature, and can have the wrong sign where couplings compete.", "A coupling's neighbours are the number of such pairs that an atom of its first site has, on average.", "With a U the couplings and magnons may still be too strong. Classical spins order too low, which can hide that in the temperature.", "An element's sites are numbered as they come in the structure.", "The remaining notes are on the crystal's structure and ground state.", "In our tests on five chlorides and bromides, the gap in r²SCAN with a U was up to 1.5 eV too narrow. We have tested no fluoride, whose gap may be several eV too narrow.", "r²SCAN+U can choose the wrong magnetic order, or give one to a crystal that really has none."], "caution": "Some of these results are doubtful; see the notes after them.", "values": {"curie_temperature_K": 24, "mean_field_temperature_K": 145, "curie_weiss_temperature_K": 137, "model_keeps_the_order": true, "magnon_bandwidth_meV": 64, "spin_wave_stiffness_meV_Å2": 12, "exchange_stiffness_pJ_per_m": 0.15, "mean_spins_with_what_they_induce_μB": {"V1": 2.0, "V2": 2.5}, "chief_couplings": [{"pair": "V2–V2", "distance_Å": 3.05, "neighbours": 1, "J_meV": 33.7}, {"pair": "V2–V2", "distance_Å": 5.81, "neighbours": 1, "J_meV": 0.27}, {"pair": "V1–V2", "distance_Å": 3.57, "neighbours": 2, "J_meV": 1.1}, {"pair": "V1–V2", "distance_Å": 3.59, "neighbours": 2, "J_meV": 7.7}, {"pair": "V1–V2", "distance_Å": 5.67, "neighbours": 2, "J_meV": -0.16}, {"pair": "V1–V2", "distance_Å": 6.25, "neighbours": 2, "J_meV": -0.6}]}, "structure": {"cell": {"a": 5.351, "b": 6.964, "c": 7.545, "alpha": 63.71, "beta": 69.87, "gamma": 73.81}, "sites": [["Ba", "2i", 0.2088, 0.2938, 0.2597], ["V", "1a", 0, 0, 0], ["V", "2i", 0.441, 0.7218, 0.3348], ["F", "2i", 0.0252, 0.7162, 0.012], ["F", "2i", 0.0943, 0.8849, 0.2576], ["F", "2i", 0.2502, 0.4643, 0.5417], ["F", "2i", 0.3051, 0.8495, 0.5419], ["F", "2i", 0.3869, 0.0118, 0.8483], ["F", "2i", 0.4774, 0.4125, 0.862]], "relaxed_in": "r²SCAN+U (U = 1 eV on V)", "starting_structure": "a guess, made by putting other elements into another crystal's structure, and relaxing or resizing it with learned potentials"}, "ground_state": {"method": "r²SCAN+U", "program": "dft", "energy_above_hull_meV_per_atom": 10, "magnetic_order": "ferromagnetic", "kind_of_order_is_decided_in_this_method": false}, "notes_on_the_results": {"notes": ["They are fitted to E = −Σ J e·e over pairs of unit vectors, so a positive J favours parallel spins. There are 16 couplings, out to 7.0 Å, which take in those of longer bonds. Of the couplings, 10 are too small to tell from none, and taken as none. The fit has no separate term for one bond within that reach, at 6.68 Å, so its coupling is either missing or taken in by others. The fit misses the energies by 0.13 meV per spin, where those energies span 35 meV per spin.", "All of one atom's couplings add up to: V1 +16.1, V2 +42.0 meV.", "In the model this order is stable against every small turn, so no spiral, canting or other order lies lower.", "In one direction its order has next to no stiffness, since its layers or chains are hardly coupled or since couplings cancel, and a lone layer or chain of such spins never quite orders. So the Monte Carlo's figure is only an estimate: the temperature at which the order spreads across the finite sample that was simulated, or across one of its layers. Whether and where the real crystal orders would depend on its anisotropy and on quantum fluctuations, which are left out.", "The magnons are from linear spin-wave theory without anisotropy. Their stiffness is the geometric mean of three principal values that run from 2.4 to 84 meV Å².", "With the same couplings, quantum spins that all had one S would have mean-field and Curie–Weiss temperatures (S + 1)/S times as large as these classical ones. But the model's moments differ in size, and if the real spins do too, no such factor holds.", "The remaining notes are on the crystal's structure and ground state.", "The magnetic order is undecided, since the lowest states are too close to rank with confidence."]}, "run_times": {"this_property": ["r²SCAN+U single point, 27 runs (spin-polarised): from 15 s (17 atoms, 96 k-points) to 86 s (34 atoms, 48 k-points) on 16 vCPUs (AMD EPYC), summing to 19 min.", "UppASD, classical Heisenberg Monte Carlo temperature scan with the model's ground state and spin waves (3 spins and 10 couplings per cell, supercells of some thousands of spins): 19 s on 16 vCPUs (AMD EPYC).", "Together these used 5.1 vCPU-hours."]}}